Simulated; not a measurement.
{"guest": "Br", "face": "TiN(100)", "about": "Br in place of Ti, from the face inwards. That bears on whether it gathers at the face of a growing film of TiN, or is buried in it.", "method": "Plane-wave PAW DFT in VASP 6.6.1, with its usual datasets at 450 eV. rev-vdW-DF2 made the structures, from the proposals of the learned potential PET-MAD. RPBE, BEEF-vdW and r²SCAN+rVV10 are single points on those, with all lengths scaled to each one's own lattice. The face is an ideal one, in a small cell with no other defect, and energies are electronic unless they say otherwise. The slab is Ti48N48, 10.6 Å thick with its lowest 32 atoms held, in a cell of 0.72 nm² by 24.1 Å. Its k-mesh is 3×3 for structures and 4×4 shifted for energies, which are extrapolated from a Gaussian smearing of 0.2 eV, and have a dipole correction. The slab's runs have no spin, and each state was tested for a magnet from one start in rev-vdW-DF2. Against rev-vdW-DF2's, lengths are +1.1% in RPBE, +0.6% in BEEF-vdW, +0.0% in r²SCAN+rVV10. The guest is counted from HBr less ½ H2, in the gas, and the atom that it replaces from solid Ti, which needn't be in equilibrium with this compound.", "search": "One Ti atom was replaced in each of 3 of its planes. At each site, PET-MAD relaxed 32 starts up to 1.5 Å off the site, and DFT the lowest one or two that stayed within 2.4 Å of it and left the other atoms on theirs. Any structure in which whole planes of the film had slid was set aside, even if lower, since these values are for the unfaulted film. The guest may be lower between the atoms, on top of the face, or where a neighbour has filled the site, none of which is sought here, and nor is any barrier.", "known_errors": ["Our check against measurements, mostly quoted ones, had only lone atoms in pure metals, with no halogen and only two on a lattice site. It added the interstitials' zero-point energies. For the deepest H's energy against the enthalpy of solution in the bulk, in 14 cases (H), rev-vdW-DF2 was off by a mean 0.11 eV (24% of their mean size), and by 21% in the changes between them, which met our mark. The first figure is 42% in RPBE, 52% in BEEF-vdW and 23% in r²SCAN+rVV10. For the face's state against the deepest, beside the enthalpy of segregation, in 15 cases (C, S, Si and H), rev-vdW-DF2 was off by a mean 0.29 eV (23% of their mean size), and by 56% in the changes between them, which missed our mark. The first figure is 25% in RPBE, 25% in BEEF-vdW and 30% in r²SCAN+rVV10. Those on a lattice site were off by 0.70 eV (50%) and 0.75 eV (79%), against measurements that we had marked beforehand as weak.", "In random samples, the differences between a case's states and tops moved by a mean 0.01 eV (1% of their mean size) and at most 0.10 eV, in 174 cases, with two more k-points each way in rev-vdW-DF2. Lone atoms' formation energies then moved by a mean 0.01 eV (1% of their mean size) and at most 0.14 eV, in 171 cases. The Bader charges' grid wasn't tested.", "Our DFT code, a second code with its own datasets, differed on the energies between states and tops by a mean 0.02 eV (1% of their mean size) and at most 0.14 eV, in 122 cases, and in r²SCAN+rVV10 by a mean 0.02 eV (1% of their mean size) and at most 0.15 eV, in 122 cases. It didn't repeat the formation energies.", "On lattice sites, a larger slab moved those differences in rev-vdW-DF2 by a mean 0.11 eV (13% of their mean size) and at most 0.53 eV, in 18 cases, and the formation energies by a mean 0.09 eV (5% of their mean size) and at most 0.59 eV, in 20 cases.", "Between the atoms, a larger slab moved those differences in rev-vdW-DF2 by a mean 0.08 eV (4% of their mean size) and at most 0.37 eV, in 9 cases, and the formation energies by a mean 0.05 eV (4% of their mean size) and at most 0.20 eV, in 9 cases.", "With three times the starts, on the same potential, 1 of 119 states and 1 of 15 tops were new or over 0.05 eV lower."], "sites": [{"site_under_the_outermost_atoms_Å": 0.2, "outcome": "No minimum was found with the guest on that site. DFT's starts ended 2 with the guest over 2.4 Å from the site."}, {"site_under_the_outermost_atoms_Å": 2.2, "the_guest_lies": "in the site", "formation_energy_eV": {"rev-vdW-DF2": 10.68, "RPBE": 10.73, "BEEF-vdW": 10.54, "r²SCAN+rVV10": 10.93, "range": "0.39 eV, 4% of their mean size", "signs": "agree"}, "energy_over_that_at_4.2_Å_eV": {"rev-vdW-DF2": 0.85, "RPBE": 0.75, "BEEF-vdW": 0.81, "r²SCAN+rVV10": 0.85, "range": "0.10 eV, 12% of their mean size", "signs": "agree"}, "in_rev-vdW-DF2": {"move_off_the_site_Å": 0.36, "height_over_the_clean_face's_outermost_atoms_Å": -2.56, "nearest_neighbours_Å": {"N": [2.2, 2.38, 2.38, 2.38, 2.38], "Ti": [2.53, 2.53, 2.53, 2.53]}, "bader_charge_e": -0.19, "largest_move_of_a_film_atom_Å": 0.46, "it_and_its_neighbours_Å": "Br 0.00 0.00 -2.56; N 0.00 0.00 -4.76; N 0.00 -2.28 -1.90; N 2.28 0.00 -1.90; N 0.00 2.29 -1.90; N -2.29 0.00 -1.90; Ti 0.00 -1.99 -4.12; Ti -1.99 0.00 -4.12; Ti 1.99 0.00 -4.12; Ti 0.00 1.99 -4.12"}}, {"site_under_the_outermost_atoms_Å": 4.2, "the_guest_lies": "in the site", "formation_energy_eV": {"rev-vdW-DF2": 9.84, "RPBE": 9.98, "BEEF-vdW": 9.73, "r²SCAN+rVV10": 10.08, "range": "0.35 eV, 4% of their mean size", "signs": "agree"}, "in_rev-vdW-DF2": {"move_off_the_site_Å": 0.58, "height_over_the_clean_face's_outermost_atoms_Å": -3.66, "nearest_neighbours_Å": {"N": [2.26, 2.38, 2.38, 2.38, 2.38], "Ti": [2.49, 2.49, 2.49, 2.49]}, "bader_charge_e": -0.18, "largest_move_of_a_film_atom_Å": 0.74, "it_and_its_neighbours_Å": "Br 0.00 0.00 -3.66; N 0.00 0.00 -1.40; N 0.00 2.28 -4.34; N -2.28 0.00 -4.34; N 2.28 0.00 -4.34; N 0.00 -2.28 -4.34; Ti 0.00 -1.98 -2.15; Ti 1.98 0.00 -2.15; Ti -1.98 0.00 -2.15; Ti 0.00 1.98 -2.15"}}], "doubts": ["Some of these results are doubtful; see the notes after them."], "notes_on_the_results": {"doubts": ["The state at 2.2 Å isn't the lowest that was found. A structure with one of the film's atoms moved by over 1.5 Å lies 2.32 eV lower, in rev-vdW-DF2 on the structures' mesh, and such structures weren't sought for themselves."]}, "run_times": ["rev-vdW-DF2 single points on a crystal at several volumes in VASP, 2 runs (2 atoms): 486 to 539 s each on 16 vCPUs (AMD EPYC).", "RPBE single points on a crystal at several volumes in VASP, 2 runs (2 atoms): 38 to 63 s each on 16 vCPUs (AMD EPYC).", "BEEF-vdW single points on a crystal at several volumes in VASP, 2 runs (2 atoms): 399 to 542 s each on 16 vCPUs (AMD EPYC).", "r²SCAN+rVV10 single points on a crystal at several volumes in VASP, 2 runs (2 atoms): 128 to 160 s each on 16 vCPUs (AMD EPYC).", "a search with the learned potential PET-MAD, 4 runs (96 atoms): 50 to 167 s each on 16 vCPUs (AMD EPYC, Intel Xeon).", "rev-vdW-DF2 relaxation of a slab in VASP, with the learned potential PET-MAD choosing the steps, 8 runs (96 atoms): 1,191 to 10,961 s each on 16 vCPUs (AMD EPYC).", "rev-vdW-DF2 single point on a slab in VASP, with Bader's charges by critic2, 4 runs (96 atoms): 1,274 to 1,876 s each on 16 vCPUs (AMD EPYC).", "RPBE, BEEF-vdW and r²SCAN+rVV10 single points on a slab in VASP, 3 runs (96 atoms): 4,983 to 7,029 s each on 16 vCPUs (AMD EPYC, Intel Xeon).", "rev-vdW-DF2 test for spin in VASP, 3 runs (96 atoms): 16,120 to 29,063 s each on 16 vCPUs (AMD EPYC).", "rev-vdW-DF2 relaxation of a molecule, and its single points in four functionals, in VASP, 2 runs (2 atoms): 132 to 145 s each on 16 vCPUs (AMD EPYC)."]}